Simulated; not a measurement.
{"fragment": "Al(CH3)I", "formula": "AlCH3I", "face": "Mo(321)", "about": "Part of a network of reactions for the thermal atomic layer deposition of Mo on itself. The slab was cut from the crystal at rev-vdW-DF2's lattice (a = 3.149 Å), and is 8.2 Å thick, with its lowest 45% of atoms held. It has narrow (110) terraces, between close-packed steps. In rev-vdW-DF2's tests of this slab with Cl, CO and an adatom, a finer k-mesh than the energies' moved an energy of adsorption by up to 0.02 eV (0.9%), a wider cell (where the site was the same) by 0.010 eV (0.5%), and more held layers by 0.007 eV (0.4%), where the percentages are of those energies' mean size.", "method": "Plane-wave PAW DFT. rev-vdW-DF2 made the structures and vibrations, from starts that learned potentials proposed, and r²SCAN+rVV10, optB88-vdW and RPBE are single points on those structures. optB88-vdW is close kin to rev-vdW-DF2, so their agreement shows little, and RPBE has no dispersion, so it binds large fragments too weakly. A star marks what is adsorbed. Each fragment is alone in its cell on a clean face, where a film that grows is crowded and rough. Energies are electronic, with no zero-point energy unless they say so. The slab is Mo66, with its lowest 30 atoms held, in a cell of 1.11 nm² by 25 Å, with a dipole correction. Its k-mesh is 2×2 shifted for structures and 3×3 for energies, which are extrapolated from a Gaussian smearing of 0.2 eV. Each energy had a search for lower electronic states. rev-vdW-DF2's also tested for a magnet, and the other methods have spin only where it found one. Free molecules and solids were relaxed in rev-vdW-DF2 too, in cells and meshes of their own, and each method has one cutoff for them and the slab. Atoms count as bonded within 1.22 times the sum of their covalent radii plus 0.1 Å, and hollows of different stacking aren't told apart. Wavenumbers are with the slab held still, so by the reduced mass the stretch of a bond to one of its atoms is too low, by up to about half where that atom is much the lighter.", "search": "The learned potential PET-MAD relaxed 112 starts, which were made by docking it at random sites. It then tried 64 changes to the lowest. Another learned potential relaxed 144 more starts. DFT relaxed 6 of the proposed structures.", "known_errors": ["Against 9 binding energies of H, O and small molecules on Ru, Rh and Ir, derived from measurements, the mean absolute error was 0.33 eV (29% of the mean size) in rev-vdW-DF2, 0.49 (43%) in r²SCAN+rVV10, 0.33 (29%) in optB88-vdW and 0.29 (25%) in RPBE. In rev-vdW-DF2, all of them were too strong. RPBE's error is mostly that of NH₃ and two alkanes, which it binds too weakly or not at all. In rev-vdW-DF2, 7 differences between them of over 0.2 eV (0.61 on average) were 25% off, and 100% had the right sign. So rev-vdW-DF2 missed our pass mark (0.2 eV and 25%, with differences under 50% off and 85% right in sign). Trends between faces are barely tested. No measured case had a halogen, a precursor or a large ligand, or was on Mo or a compound.", "In all 26 whole reactions that were checked against tabulated enthalpies (of metal halides, carbonyls and RuO₄), all four methods put the way from the gaseous precursor to the film too far uphill, by a mean 1.6 to 1.9 eV a molecule (47% to 57% of the mean size). Their spread doesn't show this error, and how it's shared among the steps is unknown.", "A random 75 early fragments were searched again, about three times as hard and from another seed. In rev-vdW-DF2 that found a state over 0.1 eV lower (3% of a mean formation energy) in 6 of them, by at most 0.8 eV. The larger ones among them had had about 50 to 65 starts on PET-MAD, where later ones have 112."], "first_starts_that_became_something_else_on_PET-MAD": {"Al(CH3)* + I*": 81, "Al* + CH3* + I*": 5, "AlI* + CH3*": 1}, "doubts": ["Some of these results are doubtful; see the notes after them."], "notes_on_the_results": {"doubts": ["It has a pose in rev-vdW-DF2 that counts as broken, though its Al–I distance is only 3.51 Å, so whether it stays whole depends on where a bond is taken to end."]}, "run_times": ["a search for a fragment's poses with the learned potential PET-MAD (72 atoms): 566 s on 16 vCPUs (Intel Xeon).", "relaxations with a learned potential, and not DFT (72 atoms): 26 s on one shared H100.", "rev-vdW-DF2 relaxation of a slab, 7 runs (66 to 72 atoms): 29 to 568 s each on 16 vCPUs (AMD EPYC, Intel Xeon).", "rev-vdW-DF2 single point on a slab, with a search for lower electronic states, 2 runs (66 atoms): 16 to 300 s each on 16 vCPUs (AMD EPYC).", "r²SCAN+rVV10 single point on a slab, with a search for lower electronic states (66 atoms): 117 s on 16 vCPUs (AMD EPYC).", "optB88-vdW single point on a slab, with a search for lower electronic states (66 atoms): 36 s on 16 vCPUs (AMD EPYC).", "RPBE single point on a slab, with a search for lower electronic states (66 atoms): 34 s on 16 vCPUs (AMD EPYC)."]}